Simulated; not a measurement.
{"series": "on several surfaces: first SiH(NMe₂)₃ binds at X–H and loses NMe₂ as HNMe₂; and in this step an H atom takes the grafted group's NMe₂, as HNMe₂", "what_changes": "the surface", "about": "These values are gathered from the members' own records, and the series may have further members that aren't given here. A pair of members is compared in the methods that have both. The methods disagree on it if two put it in opposite orders, each by more than any stated margin, and it's otherwise too close to tell if one is within that margin. Signs are counted likewise. A percentage is null where the mean size is within the margin. Agreement between methods doesn't show that they're right.", "quantities": [{"quantity": "the adsorption energy, in eV", "methods_and_checks": ["Plane-wave PAW DFT on slabs in the DFT code, with no zero-point terms. A learned potential proposed the structures, r²SCAN+rVV10 converged them, and any other method is a single point on those. This sort of step hasn't been checked against measurements. Where 17 of our saddles' energies from the gas were set against experiments, mostly for small molecules on silicon and metals, r²SCAN+rVV10 was off by 0.38 eV on average (70% of their mean size), and too low in 16. On the same structures the error was 0.30 eV (55%) in rev-vdW-DF2, 0.28 eV (51%) in RPBE. RPBE has no dispersion term, so can put a state that dispersion binds, as it does a large adsorbed molecule, far too high. The methods' agreement is therefore also counted without it. A value “on a cluster” is a hybrid's on the slab, corrected to the named method on a cluster that is cut from it, and so isn't independent of that hybrid's."], "members": [{"member": "α-cristobalite SiO₂(101) with 4.9 single silanols per nm²", "note": "Its own record lists a doubt.", "r²SCAN+rVV10": -0.13, "CCSD(T) on a cluster": 0.0, "HSE06-D3(BJ)": -0.01, "rev-vdW-DF2": -0.13, "RPBE": 0.09, "ωB97M-V on a cluster": 0.05}, {"member": "β-Si₃N₄(0001) with 6.0 NH₂ and 6.0 NH per nm²", "note": "Its own record lists a doubt.", "r²SCAN+rVV10": -0.24, "CCSD(T) on a cluster": -0.05, "HSE06-D3(BJ)": -0.07, "rev-vdW-DF2": -0.28, "RPBE": 0.06, "ωB97M-V on a cluster": -0.03}], "agreement": {"margin": 0.03, "all methods but CCSD(T) on a cluster and RPBE and ωB97M-V on a cluster": {"on_each_member's_sign": {"agree": 1, "disagree": 0, "too_close_to_tell": 1}, "on_each_pair's_order": {"agree": 1, "disagree": 0}}, "all methods": {"on_each_member's_sign": {"agree": 0, "disagree": 2}, "on_each_pair's_order": {"agree": 0, "disagree": 0, "too_close_to_tell": 1}}, "HSE06-D3(BJ) against r²SCAN+rVV10": {"on_each_member's_sign": {"agree": 1, "disagree": 0, "too_close_to_tell": 1}, "on_each_pair's_order": {"agree": 1, "disagree": 0}, "mean_difference": 0.145, "mean_absolute_difference_as_percent_of_the_mean_size": 78.4, "mean_absolute_difference_in_changes_between_members_as_percent_of_their_mean_size": 45.5}, "rev-vdW-DF2 against r²SCAN+rVV10": {"on_each_member's_sign": {"agree": 2, "disagree": 0}, "on_each_pair's_order": {"agree": 1, "disagree": 0}, "mean_difference": -0.02, "mean_absolute_difference_as_percent_of_the_mean_size": 10.8, "mean_absolute_difference_in_changes_between_members_as_percent_of_their_mean_size": 36.4}, "CCSD(T) on a cluster against r²SCAN+rVV10": {"on_each_member's_sign": {"agree": 1, "disagree": 0, "too_close_to_tell": 1}, "on_each_pair's_order": {"agree": 1, "disagree": 0}, "mean_difference": 0.16, "mean_absolute_difference_as_percent_of_the_mean_size": 86.5, "mean_absolute_difference_in_changes_between_members_as_percent_of_their_mean_size": 54.5}, "RPBE against r²SCAN+rVV10": {"on_each_member's_sign": {"agree": 0, "disagree": 2}, "on_each_pair's_order": {"agree": 0, "disagree": 0, "too_close_to_tell": 1}, "mean_difference": 0.26, "mean_absolute_difference_as_percent_of_the_mean_size": 140.5, "mean_absolute_difference_in_changes_between_members_as_percent_of_their_mean_size": 72.7}, "ωB97M-V on a cluster against r²SCAN+rVV10": {"on_each_member's_sign": {"agree": 0, "disagree": 1, "too_close_to_tell": 1}, "on_each_pair's_order": {"agree": 1, "disagree": 0}, "mean_difference": 0.195, "mean_absolute_difference_as_percent_of_the_mean_size": 105.4, "mean_absolute_difference_in_changes_between_members_as_percent_of_their_mean_size": 27.3}}}, {"quantity": "the reaction energy, in eV", "methods_and_checks": ["Plane-wave PAW DFT on slabs in the DFT code, with no zero-point terms. A learned potential proposed the structures, r²SCAN+rVV10 converged them, and any other method is a single point on those. This sort of step hasn't been checked against measurements. Where 17 of our saddles' energies from the gas were set against experiments, mostly for small molecules on silicon and metals, r²SCAN+rVV10 was off by 0.38 eV on average (70% of their mean size), and too low in 16. On the same structures the error was 0.30 eV (55%) in rev-vdW-DF2, 0.28 eV (51%) in RPBE. RPBE has no dispersion term, so can put a state that dispersion binds, as it does a large adsorbed molecule, far too high. The methods' agreement is therefore also counted without it. A value “on a cluster” is a hybrid's on the slab, corrected to the named method on a cluster that is cut from it, and so isn't independent of that hybrid's."], "members": [{"member": "α-cristobalite SiO₂(101) with 4.9 single silanols per nm²", "note": "Its own record lists a doubt.", "r²SCAN+rVV10": 0.24, "CCSD(T) on a cluster": 0.36, "HSE06-D3(BJ)": 0.26, "rev-vdW-DF2": 0.09, "RPBE": -0.46, "ωB97M-V on a cluster": 0.41}, {"member": "β-Si₃N₄(0001) with 6.0 NH₂ and 6.0 NH per nm²", "note": "Its own record lists a doubt.", "r²SCAN+rVV10": 0.03, "CCSD(T) on a cluster": 0.18, "HSE06-D3(BJ)": 0.07, "rev-vdW-DF2": -0.15, "RPBE": -0.75, "ωB97M-V on a cluster": 0.22}], "agreement": {"margin": 0.03, "all methods but CCSD(T) on a cluster and RPBE and ωB97M-V on a cluster": {"on_each_member's_sign": {"agree": 1, "disagree": 1}, "on_each_pair's_order": {"agree": 1, "disagree": 0}}, "all methods": {"on_each_member's_sign": {"agree": 0, "disagree": 2}, "on_each_pair's_order": {"agree": 1, "disagree": 0}}, "HSE06-D3(BJ) against r²SCAN+rVV10": {"on_each_member's_sign": {"agree": 1, "disagree": 0, "too_close_to_tell": 1}, "on_each_pair's_order": {"agree": 1, "disagree": 0}, "mean_difference": 0.03, "mean_absolute_difference_as_percent_of_the_mean_size": 22.2, "mean_absolute_difference_in_changes_between_members_as_percent_of_their_mean_size": 9.5}, "rev-vdW-DF2 against r²SCAN+rVV10": {"on_each_member's_sign": {"agree": 1, "disagree": 0, "too_close_to_tell": 1}, "on_each_pair's_order": {"agree": 1, "disagree": 0}, "mean_difference": -0.165, "mean_absolute_difference_as_percent_of_the_mean_size": 122.2, "mean_absolute_difference_in_changes_between_members_as_percent_of_their_mean_size": 14.3}, "CCSD(T) on a cluster against r²SCAN+rVV10": {"on_each_member's_sign": {"agree": 1, "disagree": 0, "too_close_to_tell": 1}, "on_each_pair's_order": {"agree": 1, "disagree": 0}, "mean_difference": 0.135, "mean_absolute_difference_as_percent_of_the_mean_size": 100.0, "mean_absolute_difference_in_changes_between_members_as_percent_of_their_mean_size": 14.3}, "RPBE against r²SCAN+rVV10": {"on_each_member's_sign": {"agree": 0, "disagree": 1, "too_close_to_tell": 1}, "on_each_pair's_order": {"agree": 1, "disagree": 0}, "mean_difference": -0.74, "mean_absolute_difference_as_percent_of_the_mean_size": 548.1, "mean_absolute_difference_in_changes_between_members_as_percent_of_their_mean_size": 38.1}, "ωB97M-V on a cluster against r²SCAN+rVV10": {"on_each_member's_sign": {"agree": 1, "disagree": 0, "too_close_to_tell": 1}, "on_each_pair's_order": {"agree": 1, "disagree": 0}, "mean_difference": 0.18, "mean_absolute_difference_as_percent_of_the_mean_size": 133.3, "mean_absolute_difference_in_changes_between_members_as_percent_of_their_mean_size": 9.5}}}]}